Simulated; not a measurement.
{"material": "amorphous Ta₀.₆Si₀.₄O₁.₄N₀.₆ on 4H-SiC", "family": "amorphous insulators on GaN and silicon carbide", "design": {"channel": "4H-SiC", "host": "Ta", "guest": "Si", "share": 0.4, "nitrogen": 0.3}, "what": "one periodic stack of amorphous Ta₀.₆Si₀.₄O₁.₄N₀.₆ and 4H-SiC(0001), with two interfaces", "formula": "Ta21C120H24N25O55Si134", "method": "Quenched from the melt with the learned potential PET-MAD, and partly relaxed in r²SCAN with the channel's inner planes held. The barriers use this stack's line-up, HSE06 edges for the channel, and dielectric-dependent PBE0 edges for the vibrating glass. The channel is two mirrored halves, whose backs are capped with hydrogen and face each other across a gap.", "check_against_measurements": {"summary": "Barriers for holes were compared with 18 photoemission values from three groups, mostly of simple oxides on GaN. A change of insulator within one group's values was 0.63 eV off, against 1.03 eV for predicting no change, but among the metal oxides alone it was hardly better than predicting no change. Barriers for electrons failed the same check (1.6 eV off, no better than no change), and oxynitrides, the interface's own dipole and the other properties are unchecked.", "properties": {"barrier for holes": {"bar": "missed, with an error in a change of 0.63 eV, where 0.5 was allowed and predicting no change gives 1.03", "least_change_taken_as_resolved": "0.65 eV"}}, "failed": {"barrier for electrons": "an error in a change of 1.63 eV, against a bar of 0.50 and 1.60 for predicting no change"}}, "known_limit": "Against 12 measured cases on GaN and SiC, ten of this method's conduction edges were within about 0.8 eV, as often high as low. MgO's was about 3 eV too low, and that of an oxide of Al and Ti 1.5 eV too high. So a change in the barrier for electrons between insulators was no better than predicting none.", "caveats": ["By our own rule, a cell is partly crystallised if its cations' strongest Bragg peak is over half a perfect crystal's. Glassy ones have 0.15 to 0.4 of it, and some lie between.", "The hybrid's gaps of these glasses can miss those of real films by about 2 eV either way. Silica's is 9.9 eV against a measured 8.9 (Afanas'ev and Stesmans, 2000), and MgO's barriers on GaN are 2.3 eV for holes and 0.1 for electrons, against a measured 1.2 and 2.8 (Supardan and colleagues, 2019)."], "quench_ps": 13.8, "partly_crystallised": false, "strongest_bragg_peak_of_the_cations": 0.26, "barriers_ev": {"electrons": 0.205, "holes": 1.15}, "r2scan_gap_at_one_k_point_ev": 1.75, "largest_force_left_ev_angstrom": 0.101, "structure_from_learned_potential": {"lattice_angstrom": [[9.228, 5.328, 0.0], [-9.228, 5.328, 0.0], [0.0, 0.0, 45.878]], "sites_fractional": [["Si", 0.999, 0.5024, 0.5974], ["Si", 0.1603, 0.8349, 0.5975], ["Si", 0.0007, 0.0018, 0.5976], ["Si", 0.163, 0.3353, 0.5985], ["Si", 0.3312, 0.6692, 0.5962], ["Si", 0.333, 0.1682, 0.5992], ["Si", 0.499, 0.5013, 0.5957], ["Si", 0.6641, 0.8329, 0.5954], ["Si", 0.4994, 0.0044, 0.5963], ["Si", 0.6639, 0.3351, 0.5969], ["Si", 0.828, 0.672, 0.5975], ["Si", 0.8344, 0.1713, 0.5982], ["C", 0.1644, 0.6688, 0.5841], ["C", 0.3299, 0.9989, 0.5837], ["C", 0.1661, 0.1699, 0.5849], ["C", 0.3305, 0.5012, 0.5842], ["C", 0.4985, 0.8361, 0.5831], ["C", 0.4987, 0.3356, 0.583], ["C", 0.6638, 0.6679, 0.5822], ["C", 0.8327, 0.0028, 0.5848], ["C", 0.6679, 0.1694, 0.5834], ["C", 0.8323, 0.504, 0.585], ["C", 0.9963, 0.8347, 0.5827], ["C", 0.9985, 0.336, 0.5834], ["Si", 0.1661, 0.6671, 0.5425], ["Si", 0.3323, 0.9998, 0.5427], ["Si", 0.1668, 0.1672, 0.5432], ["Si", 0.3324, 0.4996, 0.5425], ["Si", 0.4995, 0.8339, 0.542], ["Si", 0.4996, 0.3333, 0.5424], ["Si", 0.6666, 0.6668, 0.5417], ["Si", 0.8336, 0.0009, 0.5428], ["Si", 0.6671, 0.1672, 0.5424], ["Si", 0.8331, 0.5007, 0.5429], ["Si", 0.9995, 0.8337, 0.5422], ["Si", 0.9995, 0.3335, 0.5425], ["C", 0.1667, 0.5, 0.5288], ["C", 0.3333, 0.8333, 0.5288], ["C", 0.1667, 1.0, 0.5288], ["C", 0.3333, 0.3333, 0.5288], ["C", 0.5, 0.6667, 0.5288], ["C", 0.5, 0.1667, 0.5288], ["C", 0.6667, 0.5, 0.5288], ["C", 0.8333, 0.8333, 0.5288], ["C", 0.6667, 1.0, 0.5288], ["C", 0.8333, 0.3333, 0.5288], ["C", 0.0, 0.6667, 0.5288], ["C", 0.0, 0.1667, 0.5288], ["Si", 0.1667, 0.5, 0.4876], ["Si", 0.3333, 0.8333, 0.4876], ["Si", 0.1667, 1.0, 0.4876], ["Si", 0.3333, 0.3333, 0.4876], ["Si", 0.5, 0.6667, 0.4876], ["Si", 0.5, 0.1667, 0.4876], ["Si", 0.6667, 0.5, 0.4876], ["Si", 0.8333, 0.8333, 0.4876], ["Si", 0.6667, 1.0, 0.4876], ["Si", 0.8333, 0.3333, 0.4876], ["Si", 0.0, 0.6667, 0.4876], ["Si", 0.0, 0.1667, 0.4876], ["C", 0.1667, 0.6667, 0.4738], ["C", 0.3333, 0.0, 0.4738], ["C", 0.1667, 0.1667, 0.4738], ["C", 0.3333, 0.5, 0.4738], ["C", 0.5, 0.8333, 0.4738], ["C", 0.5, 0.3333, 0.4738], ["C", 0.6667, 0.6667, 0.4738], ["C", 0.8333, 0.0, 0.4738], ["C", 0.6667, 0.1667, 0.4738], ["C", 0.8333, 0.5, 0.4738], ["C", 0.0, 0.8333, 0.4738], ["C", 0.0, 0.3333, 0.4738], ["Si", 0.1667, 0.6667, 0.4327], ["Si", 0.3333, 0.0, 0.4327], ["Si", 0.1667, 0.1667, 0.4327], ["Si", 0.3333, 0.5, 0.4327], ["Si", 0.5, 0.8333, 0.4327], ["Si", 0.5, 0.3333, 0.4327], ["Si", 0.6667, 0.6667, 0.4327], ["Si", 0.8333, 0.0, 0.4327], ["Si", 0.6667, 0.1667, 0.4327], ["Si", 0.8333, 0.5, 0.4327], ["Si", 0.0, 0.8333, 0.4327], ["Si", 0.0, 0.3333, 0.4327], ["C", 1.0, 0.5, 0.4191], ["C", 0.1667, 0.8333, 0.4191], ["C", 0.0, 0.0, 0.4191], ["C", 0.1667, 0.3333, 0.4191], ["C", 0.3333, 0.6667, 0.4191], ["C", 0.3333, 0.1667, 0.4191], ["C", 0.5, 0.5, 0.4191], ["C", 0.6667, 0.8333, 0.4191], ["C", 0.5, 1.0, 0.4191], ["C", 0.6667, 0.3333, 0.4191], ["C", 0.8333, 0.6667, 0.4191], ["C", 0.8333, 0.1667, 0.4191], ["Si", 1.0, 0.5, 0.3778], ["Si", 0.1667, 0.8333, 0.3778], ["Si", 0.0, 0.0, 0.3778], ["Si", 0.1667, 0.3333, 0.3778], ["Si", 0.3333, 0.6667, 0.3778], ["Si", 0.3333, 0.1667, 0.3778], ["Si", 0.5, 0.5, 0.3778], ["Si", 0.6667, 0.8333, 0.3778], ["Si", 0.5, 1.0, 0.3778], ["Si", 0.6667, 0.3333, 0.3778], ["Si", 0.8333, 0.6667, 0.3778], ["Si", 0.8333, 0.1667, 0.3778], ["C", 0.1667, 0.6667, 0.3641], ["C", 0.3333, 0.0, 0.3641], ["C", 0.1667, 0.1667, 0.3641], ["C", 0.3333, 0.5, 0.3641], ["C", 0.5, 0.8333, 0.3641], ["C", 0.5, 0.3333, 0.3641], ["C", 0.6667, 0.6667, 0.3641], ["C", 0.8333, 0.0, 0.3641], ["C", 0.6667, 0.1667, 0.3641], ["C", 0.8333, 0.5, 0.3641], ["C", 0.0, 0.8333, 0.3641], ["C", 0.0, 0.3333, 0.3641], ["H", 0.1667, 0.6667, 0.3407], ["H", 0.3333, 0.0, 0.3407], ["H", 0.1667, 0.1667, 0.3407], ["H", 0.3333, 0.5, 0.3407], ["H", 0.5, 0.8333, 0.3407], ["H", 0.5, 0.3333, 0.3407], ["H", 0.6667, 0.6667, 0.3407], ["H", 0.8333, 0.0, 0.3407], ["H", 0.6667, 0.1667, 0.3407], ["H", 0.8333, 0.5, 0.3407], ["H", 0.0, 0.8333, 0.3407], ["H", 0.0, 0.3333, 0.3407], ["Si", 0.002, 0.5025, 0.9994], ["Si", 0.1636, 0.838, 0.0006], ["Si", 0.0022, 0.0046, 0.0004], ["Si", 0.1697, 0.3352, 0.0012], ["Si", 0.3277, 0.6623, 0.9971], ["Si", 0.3389, 0.1712, 0.9994], ["Si", 0.5012, 0.504, 0.9998], ["Si", 0.6651, 0.8318, 0.9995], ["Si", 0.5029, 0.0018, 0.0011], ["Si", 0.6697, 0.3378, 0.0007], ["Si", 0.8356, 0.6743, 0.0006], ["Si", 0.84, 0.1691, 0.9991], ["C", 0.167, 0.6702, 0.0126], ["C", 0.3353, 0.0026, 0.0132], ["C", 0.1708, 0.1683, 0.0138], ["C", 0.3338, 0.5019, 0.0136], ["C", 0.4972, 0.8315, 0.0125], ["C", 0.5021, 0.3369, 0.0136], ["C", 0.6674, 0.6684, 0.0141], ["C", 0.8328, 0.0003, 0.0131], ["C", 0.6718, 0.1695, 0.0132], ["C", 0.836, 0.5048, 0.0128], ["C", 0.0003, 0.8386, 0.0151], ["C", 0.0019, 0.3362, 0.0138], ["Si", 0.1671, 0.6672, 0.0543], ["Si", 0.3334, 0.0004, 0.0548], ["Si", 0.1677, 0.1667, 0.055], ["Si", 0.3334, 0.5007, 0.0547], ["Si", 0.499, 0.8324, 0.0543], ["Si", 0.5, 0.3341, 0.0548], ["Si", 0.6668, 0.667, 0.055], ["Si", 0.833, 0.9998, 0.0547], ["Si", 0.6682, 0.1671, 0.0548], ["Si", 0.8339, 0.501, 0.0546], ["Si", 0.9998, 0.8345, 0.0555], ["Si", 0.0001, 0.3339, 0.0549], ["C", 0.1667, 0.5, 0.0685], ["C", 0.3333, 0.8333, 0.0685], ["C", 0.1667, 1.0, 0.0685], ["C", 0.3333, 0.3333, 0.0685], ["C", 0.5, 0.6667, 0.0685], ["C", 0.5, 0.1667, 0.0685], ["C", 0.6667, 0.5, 0.0685], ["C", 0.8333, 0.8333, 0.0685], ["C", 0.6667, 1.0, 0.0685], ["C", 0.8333, 0.3333, 0.0685], ["C", 0.0, 0.6667, 0.0685], ["C", 0.0, 0.1667, 0.0685], ["Si", 0.1667, 0.5, 0.1098], ["Si", 0.3333, 0.8333, 0.1098], ["Si", 0.1667, 1.0, 0.1098], ["Si", 0.3333, 0.3333, 0.1098], ["Si", 0.5, 0.6667, 0.1098], ["Si", 0.5, 0.1667, 0.1098], ["Si", 0.6667, 0.5, 0.1098], ["Si", 0.8333, 0.8333, 0.1098], ["Si", 0.6667, 1.0, 0.1098], ["Si", 0.8333, 0.3333, 0.1098], ["Si", 0.0, 0.6667, 0.1098], ["Si", 0.0, 0.1667, 0.1098], ["C", 0.1667, 0.6667, 0.1235], ["C", 0.3333, 0.0, 0.1235], ["C", 0.1667, 0.1667, 0.1235], ["C", 0.3333, 0.5, 0.1235], ["C", 0.5, 0.8333, 0.1235], ["C", 0.5, 0.3333, 0.1235], ["C", 0.6667, 0.6667, 0.1235], ["C", 0.8333, 0.0, 0.1235], ["C", 0.6667, 0.1667, 0.1235], ["C", 0.8333, 0.5, 0.1235], ["C", 0.0, 0.8333, 0.1235], ["C", 0.0, 0.3333, 0.1235], ["Si", 0.1667, 0.6667, 0.1647], ["Si", 0.3333, 0.0, 0.1647], ["Si", 0.1667, 0.1667, 0.1647], ["Si", 0.3333, 0.5, 0.1647], ["Si", 0.5, 0.8333, 0.1647], ["Si", 0.5, 0.3333, 0.1647], ["Si", 0.6667, 0.6667, 0.1647], ["Si", 0.8333, 0.0, 0.1647], ["Si", 0.6667, 0.1667, 0.1647], ["Si", 0.8333, 0.5, 0.1647], ["Si", 0.0, 0.8333, 0.1647], ["Si", 0.0, 0.3333, 0.1647], ["C", 1.0, 0.5, 0.1782], ["C", 0.1667, 0.8333, 0.1782], ["C", 0.0, 0.0, 0.1782], ["C", 0.1667, 0.3333, 0.1782], ["C", 0.3333, 0.6667, 0.1782], ["C", 0.3333, 0.1667, 0.1782], ["C", 0.5, 0.5, 0.1782], ["C", 0.6667, 0.8333, 0.1782], ["C", 0.5, 1.0, 0.1782], ["C", 0.6667, 0.3333, 0.1782], ["C", 0.8333, 0.6667, 0.1782], ["C", 0.8333, 0.1667, 0.1782], ["Si", 1.0, 0.5, 0.2195], ["Si", 0.1667, 0.8333, 0.2195], ["Si", 0.0, 0.0, 0.2195], ["Si", 0.1667, 0.3333, 0.2195], ["Si", 0.3333, 0.6667, 0.2195], ["Si", 0.3333, 0.1667, 0.2195], ["Si", 0.5, 0.5, 0.2195], ["Si", 0.6667, 0.8333, 0.2195], ["Si", 0.5, 1.0, 0.2195], ["Si", 0.6667, 0.3333, 0.2195], ["Si", 0.8333, 0.6667, 0.2195], ["Si", 0.8333, 0.1667, 0.2195], ["C", 0.1667, 0.6667, 0.2333], ["C", 0.3333, 0.0, 0.2333], ["C", 0.1667, 0.1667, 0.2333], ["C", 0.3333, 0.5, 0.2333], ["C", 0.5, 0.8333, 0.2333], ["C", 0.5, 0.3333, 0.2333], ["C", 0.6667, 0.6667, 0.2333], ["C", 0.8333, 0.0, 0.2333], ["C", 0.6667, 0.1667, 0.2333], ["C", 0.8333, 0.5, 0.2333], ["C", 0.0, 0.8333, 0.2333], ["C", 0.0, 0.3333, 0.2333], ["H", 0.1667, 0.6667, 0.2566], ["H", 0.3333, 0.0, 0.2566], ["H", 0.1667, 0.1667, 0.2566], ["H", 0.3333, 0.5, 0.2566], ["H", 0.5, 0.8333, 0.2566], ["H", 0.5, 0.3333, 0.2566], ["H", 0.6667, 0.6667, 0.2566], ["H", 0.8333, 0.0, 0.2566], ["H", 0.6667, 0.1667, 0.2566], ["H", 0.8333, 0.5, 0.2566], ["H", 0.0, 0.8333, 0.2566], ["H", 0.0, 0.3333, 0.2566], ["N", 0.6713, 0.7885, 0.7811], ["N", 0.747, 0.1957, 0.8455], ["Si", 0.1537, 0.8471, 0.7645], ["O", 0.8549, 0.7079, 0.9654], ["O", 0.8107, 0.8188, 0.8742], ["Si", 0.3029, 0.6526, 0.8665], ["O", 0.157, 0.312, 0.9658], ["Ta", 0.5303, 0.6663, 0.8103], ["O", 0.36, 0.8248, 0.8735], ["N", 0.9552, 0.093, 0.8396], ["N", 0.5276, 0.3175, 0.7364], ["O", 0.5183, 0.4797, 0.7803], ["N", 0.3121, 0.4969, 0.7984], ["O", 0.6513, 0.3157, 0.6323], ["Si", 0.9903, 0.8365, 0.6472], ["O", 0.8715, 0.1697, 0.9634], ["O", 0.6438, 0.8177, 0.6314], ["O", 0.4098, 0.8506, 0.6896], ["N", 0.5941, 0.7734, 0.6831], ["O", 0.6112, 0.5781, 0.8332], ["Ta", 0.4718, 0.9325, 0.7733], ["O", 0.9846, 0.8154, 0.9166], ["Ta", 0.8725, 0.6803, 0.8853], ["N", 0.327, 0.971, 0.7602], ["N", 0.6454, 0.8844, 0.8358], ["O", 0.0944, 0.4723, 0.756], ["Si", 0.0187, 0.1749, 0.95], ["N", 0.4433, 0.9802, 0.8199], ["Si", 0.6348, 0.0344, 0.8254], ["Si", 0.2572, 0.8417, 0.8246], ["N", 0.0069, 0.0118, 0.9613], ["Ta", 0.491, 0.6706, 0.9405], ["O", 0.5125, 0.5701, 0.9065], ["O", 0.2216, 0.7813, 0.9206], ["N", 0.8218, 0.6975, 0.635], ["Si", 0.4967, 0.7929, 0.7107], ["O", 0.2172, 0.6686, 0.8368], ["Ta", 0.5745, 0.3772, 0.6993], ["O", 0.0505, 0.2312, 0.9163], ["O", 0.2742, 0.3415, 0.7472], ["O", 0.3655, 0.1766, 0.9632], ["Ta", 0.0738, 0.0491, 0.8095], ["Ta", 0.1127, 0.5871, 0.928], ["O", 0.8115, 0.5317, 0.799], ["O", 0.5132, 0.0218, 0.9648], ["O", 0.2726, 0.3366, 0.878], ["Ta", 0.6426, 0.6463, 0.6598], ["N", 0.1147, 0.3808, 0.695], ["Si", 0.14, 0.3513, 0.8905], ["Si", 0.501, 0.173, 0.6461], ["O", 0.9823, 0.8311, 0.682], ["N", 0.6745, 0.0565, 0.7873], ["Ta", 0.6645, 0.417, 0.767], ["O", 0.0017, 0.9843, 0.6332], ["Si", 0.9254, 0.2394, 0.8398], ["Ta", 0.9395, 0.345, 0.7267], ["O", 0.6474, 0.8134, 0.9639], ["Ta", 0.7801, 0.3654, 0.8824], ["O", 0.4513, 0.2836, 0.8512], ["Ta", 0.943, 0.7102, 0.8124], ["Ta", 0.4881, 0.8418, 0.6529], ["Si", 0.8099, 0.9131, 0.846], ["O", 0.5034, 0.5214, 0.9647], ["Ta", 0.5178, 0.1688, 0.9425], ["N", 0.2664, 0.2137, 0.7991], ["O", 0.0025, 0.3297, 0.8699], ["O", 0.5155, 0.5225, 0.6314], ["O", 0.1376, 0.8486, 0.9655], ["O", 0.0081, 0.5037, 0.9637], ["N", 0.3519, 0.1655, 0.6347], ["N", 0.3149, 0.637, 0.9595], ["O", 0.0117, 0.3681, 0.8144], ["O", 0.736, 0.584, 0.6901], ["Si", 0.3413, 0.3754, 0.7804], ["N", 0.939, 0.5242, 0.9035], ["O", 0.0626, 0.7661, 0.7349], ["O", 0.0382, 0.8888, 0.7798], ["O", 0.8486, 0.889, 0.7298], ["O", 0.673, 0.2477, 0.9123], ["O", 0.1464, 0.3446, 0.6339], ["O", 0.3853, 0.7447, 0.7876], ["O", 0.5738, 0.9082, 0.7371], ["O", 0.4986, 0.8341, 0.9186], ["O", 0.8638, 0.351, 0.688], ["O", 0.3396, 0.6861, 0.6325], ["O", 0.5329, 0.2018, 0.6809], ["O", 0.559, 0.259, 0.7951], ["Ta", 0.1579, 0.5357, 0.7944], ["Ta", 0.8872, 0.7479, 0.7195], ["N", 0.5124, 0.0171, 0.6348], ["O", 0.9616, 0.0769, 0.7804], ["O", 0.4141, 0.0414, 0.9104], ["O", 0.8077, 0.3798, 0.7475], ["N", 0.6952, 0.4841, 0.8789], ["Ta", 0.9947, 0.3491, 0.6577], ["Si", 0.9962, 0.8503, 0.9506], ["Si", 0.3847, 0.8791, 0.907], ["O", 0.8546, 0.1892, 0.6345], ["O", 0.1239, 0.8203, 0.6329], ["O", 0.7643, 0.6071, 0.7461], ["N", 0.4176, 0.6068, 0.8527], ["N", 0.1334, 0.7287, 0.7941], ["N", 0.2131, 0.5375, 0.8973], ["Ta", 0.7752, 0.9694, 0.7632], ["O", 0.0044, 0.4975, 0.6339], ["N", 0.1974, 0.9671, 0.829], ["O", 0.8672, 0.1573, 0.7334], ["O", 0.8804, 0.8489, 0.8212], ["Ta", 0.4828, 0.4802, 0.8689], ["Ta", 0.3996, 0.1592, 0.8204], ["Ta", 0.2989, 0.4425, 0.7121], ["N", 0.4461, 0.446, 0.6875], ["N", 0.9724, 0.6855, 0.8517], ["O", 0.3795, 0.6366, 0.7242], ["O", 0.6621, 0.3276, 0.9651]]}, "structure_after_r2scan": {"lattice_angstrom": [[9.228, 5.328, 0.0], [-9.228, 5.328, 0.0], [0.0, 0.0, 45.878]], "sites_fractional": [["Si", 0.9991, 0.5004, 0.5979], ["Si", 0.161, 0.8332, 0.5973], ["Si", 0.0022, 0.0011, 0.598], ["Si", 0.164, 0.3339, 0.5985], ["Si", 0.3315, 0.6684, 0.5965], ["Si", 0.3354, 0.1674, 0.5999], ["Si", 0.4989, 0.4992, 0.5955], ["Si", 0.6641, 0.8316, 0.5955], ["Si", 0.4998, 0.0045, 0.597], ["Si", 0.6654, 0.3345, 0.5966], ["Si", 0.8294, 0.672, 0.5971], ["Si", 0.8345, 0.1691, 0.5981], ["C", 0.1645, 0.667, 0.5844], ["C", 0.3302, 0.9981, 0.584], ["C", 0.1674, 0.169, 0.5852], ["C", 0.3311, 0.5006, 0.5844], ["C", 0.4988, 0.8357, 0.5834], ["C", 0.4995, 0.3344, 0.5829], ["C", 0.6636, 0.6666, 0.5821], ["C", 0.8334, 0.001, 0.585], ["C", 0.6684, 0.1683, 0.5835], ["C", 0.8336, 0.5035, 0.585], ["C", 0.998, 0.8348, 0.5825], ["C", 0.9988, 0.3346, 0.5836], ["Si", 0.1661, 0.6666, 0.5427], ["Si", 0.3324, 0.9996, 0.5429], ["Si", 0.1672, 0.167, 0.5434], ["Si", 0.3324, 0.4995, 0.5426], ["Si", 0.4995, 0.834, 0.5422], ["Si", 0.4995, 0.3331, 0.5424], ["Si", 0.6665, 0.6664, 0.5417], ["Si", 0.8337, 0.0005, 0.5429], ["Si", 0.6671, 0.1668, 0.5425], ["Si", 0.8335, 0.5007, 0.5429], ["Si", 0.9998, 0.8338, 0.5422], ["Si", 0.9995, 0.3333, 0.5426], ["C", 0.1667, 0.5, 0.5288], ["C", 0.3333, 0.8333, 0.5288], ["C", 0.1667, 1.0, 0.5288], ["C", 0.3333, 0.3333, 0.5288], ["C", 0.5, 0.6667, 0.5288], ["C", 0.5, 0.1667, 0.5288], ["C", 0.6667, 0.5, 0.5288], ["C", 0.8333, 0.8333, 0.5288], ["C", 0.6667, 1.0, 0.5288], ["C", 0.8333, 0.3333, 0.5288], ["C", 0.0, 0.6667, 0.5288], ["C", 0.0, 0.1667, 0.5288], ["Si", 0.1667, 0.5, 0.4876], ["Si", 0.3333, 0.8333, 0.4876], ["Si", 0.1667, 1.0, 0.4876], ["Si", 0.3333, 0.3333, 0.4876], ["Si", 0.5, 0.6667, 0.4876], ["Si", 0.5, 0.1667, 0.4876], ["Si", 0.6667, 0.5, 0.4876], ["Si", 0.8333, 0.8333, 0.4876], ["Si", 0.6667, 1.0, 0.4876], ["Si", 0.8333, 0.3333, 0.4876], ["Si", 0.0, 0.6667, 0.4876], ["Si", 0.0, 0.1667, 0.4876], ["C", 0.1667, 0.6667, 0.4738], ["C", 0.3333, 0.0, 0.4738], ["C", 0.1667, 0.1667, 0.4738], ["C", 0.3333, 0.5, 0.4738], ["C", 0.5, 0.8333, 0.4738], ["C", 0.5, 0.3333, 0.4738], ["C", 0.6667, 0.6667, 0.4738], ["C", 0.8333, 0.0, 0.4738], ["C", 0.6667, 0.1667, 0.4738], ["C", 0.8333, 0.5, 0.4738], ["C", 0.0, 0.8333, 0.4738], ["C", 0.0, 0.3333, 0.4738], ["Si", 0.1667, 0.6667, 0.4327], ["Si", 0.3333, 0.0, 0.4327], ["Si", 0.1667, 0.1667, 0.4327], ["Si", 0.3333, 0.5, 0.4327], ["Si", 0.5, 0.8333, 0.4327], ["Si", 0.5, 0.3333, 0.4327], ["Si", 0.6667, 0.6667, 0.4327], ["Si", 0.8333, 0.0, 0.4327], ["Si", 0.6667, 0.1667, 0.4327], ["Si", 0.8333, 0.5, 0.4327], ["Si", 0.0, 0.8333, 0.4327], ["Si", 0.0, 0.3333, 0.4327], ["C", 1.0, 0.5, 0.4191], ["C", 0.1667, 0.8333, 0.4191], ["C", 0.0, 0.0, 0.4191], ["C", 0.1667, 0.3333, 0.4191], ["C", 0.3333, 0.6667, 0.4191], ["C", 0.3333, 0.1667, 0.4191], ["C", 0.5, 0.5, 0.4191], ["C", 0.6667, 0.8333, 0.4191], ["C", 0.5, 1.0, 0.4191], ["C", 0.6667, 0.3333, 0.4191], ["C", 0.8333, 0.6667, 0.4191], ["C", 0.8333, 0.1667, 0.4191], ["Si", 1.0, 0.5, 0.3778], ["Si", 0.1667, 0.8333, 0.3778], ["Si", 0.0, 0.0, 0.3778], ["Si", 0.1667, 0.3333, 0.3778], ["Si", 0.3333, 0.6667, 0.3778], ["Si", 0.3333, 0.1667, 0.3778], ["Si", 0.5, 0.5, 0.3778], ["Si", 0.6667, 0.8333, 0.3778], ["Si", 0.5, 1.0, 0.3778], ["Si", 0.6667, 0.3333, 0.3778], ["Si", 0.8333, 0.6667, 0.3778], ["Si", 0.8333, 0.1667, 0.3778], ["C", 0.1667, 0.6667, 0.3641], ["C", 0.3333, 0.0, 0.3641], ["C", 0.1667, 0.1667, 0.3641], ["C", 0.3333, 0.5, 0.3641], ["C", 0.5, 0.8333, 0.3641], ["C", 0.5, 0.3333, 0.3641], ["C", 0.6667, 0.6667, 0.3641], ["C", 0.8333, 0.0, 0.3641], ["C", 0.6667, 0.1667, 0.3641], ["C", 0.8333, 0.5, 0.3641], ["C", 0.0, 0.8333, 0.3641], ["C", 0.0, 0.3333, 0.3641], ["H", 0.1667, 0.6667, 0.3407], ["H", 0.3333, 0.0, 0.3407], ["H", 0.1667, 0.1667, 0.3407], ["H", 0.3333, 0.5, 0.3407], ["H", 0.5, 0.8333, 0.3407], ["H", 0.5, 0.3333, 0.3407], ["H", 0.6667, 0.6667, 0.3407], ["H", 0.8333, 0.0, 0.3407], ["H", 0.6667, 0.1667, 0.3407], ["H", 0.8333, 0.5, 0.3407], ["H", 0.0, 0.8333, 0.3407], ["H", 0.0, 0.3333, 0.3407], ["Si", 0.0014, 0.4985, 0.9997], ["Si", 0.163, 0.8334, 0.0007], ["Si", 0.0011, 0.999, 0.0005], ["Si", 0.1681, 0.3304, 0.0011], ["Si", 0.3278, 0.6586, 0.9976], ["Si", 0.3383, 0.1668, 0.9992], ["Si", 0.5006, 0.4998, 0.0003], ["Si", 0.6644, 0.8278, 0.9998], ["Si", 0.5025, 0.998, 0.0014], ["Si", 0.6685, 0.3333, 0.0003], ["Si", 0.8347, 0.6698, 0.0008], ["Si", 0.8393, 0.165, 0.9994], ["C", 0.1667, 0.6669, 0.0127], ["C", 0.3345, 0.9987, 0.0132], ["C", 0.1701, 0.1643, 0.0136], ["C", 0.3327, 0.4975, 0.0137], ["C", 0.4973, 0.8286, 0.0127], ["C", 0.5016, 0.3332, 0.0135], ["C", 0.6671, 0.6649, 0.0143], ["C", 0.8322, 0.9964, 0.0133], ["C", 0.6713, 0.1662, 0.0132], ["C", 0.8348, 0.5006, 0.0127], ["C", 0.9999, 0.8342, 0.0152], ["C", 0.0014, 0.3327, 0.0139], ["Si", 0.1671, 0.6667, 0.0544], ["Si", 0.3331, 0.9997, 0.0547], ["Si", 0.1677, 0.166, 0.0548], ["Si", 0.333, 0.4997, 0.0547], ["Si", 0.4989, 0.8318, 0.0544], ["Si", 0.4999, 0.3334, 0.0547], ["Si", 0.6668, 0.6664, 0.055], ["Si", 0.8327, 0.9989, 0.0547], ["Si", 0.6682, 0.1667, 0.0547], ["Si", 0.8335, 0.5001, 0.0545], ["Si", 0.9997, 0.8338, 0.0555], ["Si", 0.0, 0.3333, 0.0549], ["C", 0.1667, 0.5, 0.0685], ["C", 0.3333, 0.8333, 0.0685], ["C", 0.1667, 1.0, 0.0685], ["C", 0.3333, 0.3333, 0.0685], ["C", 0.5, 0.6667, 0.0685], ["C", 0.5, 0.1667, 0.0685], ["C", 0.6667, 0.5, 0.0685], ["C", 0.8333, 0.8333, 0.0685], ["C", 0.6667, 1.0, 0.0685], ["C", 0.8333, 0.3333, 0.0685], ["C", 0.0, 0.6667, 0.0685], ["C", 0.0, 0.1667, 0.0685], ["Si", 0.1667, 0.5, 0.1098], ["Si", 0.3333, 0.8333, 0.1098], ["Si", 0.1667, 1.0, 0.1098], ["Si", 0.3333, 0.3333, 0.1098], ["Si", 0.5, 0.6667, 0.1098], ["Si", 0.5, 0.1667, 0.1098], ["Si", 0.6667, 0.5, 0.1098], ["Si", 0.8333, 0.8333, 0.1098], ["Si", 0.6667, 1.0, 0.1098], ["Si", 0.8333, 0.3333, 0.1098], ["Si", 0.0, 0.6667, 0.1098], ["Si", 0.0, 0.1667, 0.1098], ["C", 0.1667, 0.6667, 0.1235], ["C", 0.3333, 0.0, 0.1235], ["C", 0.1667, 0.1667, 0.1235], ["C", 0.3333, 0.5, 0.1235], ["C", 0.5, 0.8333, 0.1235], ["C", 0.5, 0.3333, 0.1235], ["C", 0.6667, 0.6667, 0.1235], ["C", 0.8333, 0.0, 0.1235], ["C", 0.6667, 0.1667, 0.1235], ["C", 0.8333, 0.5, 0.1235], ["C", 0.0, 0.8333, 0.1235], ["C", 0.0, 0.3333, 0.1235], ["Si", 0.1667, 0.6667, 0.1647], ["Si", 0.3333, 0.0, 0.1647], ["Si", 0.1667, 0.1667, 0.1647], ["Si", 0.3333, 0.5, 0.1647], ["Si", 0.5, 0.8333, 0.1647], ["Si", 0.5, 0.3333, 0.1647], ["Si", 0.6667, 0.6667, 0.1647], ["Si", 0.8333, 0.0, 0.1647], ["Si", 0.6667, 0.1667, 0.1647], ["Si", 0.8333, 0.5, 0.1647], ["Si", 0.0, 0.8333, 0.1647], ["Si", 0.0, 0.3333, 0.1647], ["C", 1.0, 0.5, 0.1782], ["C", 0.1667, 0.8333, 0.1782], ["C", 0.0, 0.0, 0.1782], ["C", 0.1667, 0.3333, 0.1782], ["C", 0.3333, 0.6667, 0.1782], ["C", 0.3333, 0.1667, 0.1782], ["C", 0.5, 0.5, 0.1782], ["C", 0.6667, 0.8333, 0.1782], ["C", 0.5, 1.0, 0.1782], ["C", 0.6667, 0.3333, 0.1782], ["C", 0.8333, 0.6667, 0.1782], ["C", 0.8333, 0.1667, 0.1782], ["Si", 1.0, 0.5, 0.2195], ["Si", 0.1667, 0.8333, 0.2195], ["Si", 0.0, 0.0, 0.2195], ["Si", 0.1667, 0.3333, 0.2195], ["Si", 0.3333, 0.6667, 0.2195], ["Si", 0.3333, 0.1667, 0.2195], ["Si", 0.5, 0.5, 0.2195], ["Si", 0.6667, 0.8333, 0.2195], ["Si", 0.5, 1.0, 0.2195], ["Si", 0.6667, 0.3333, 0.2195], ["Si", 0.8333, 0.6667, 0.2195], ["Si", 0.8333, 0.1667, 0.2195], ["C", 0.1667, 0.6667, 0.2333], ["C", 0.3333, 0.0, 0.2333], ["C", 0.1667, 0.1667, 0.2333], ["C", 0.3333, 0.5, 0.2333], ["C", 0.5, 0.8333, 0.2333], ["C", 0.5, 0.3333, 0.2333], ["C", 0.6667, 0.6667, 0.2333], ["C", 0.8333, 0.0, 0.2333], ["C", 0.6667, 0.1667, 0.2333], ["C", 0.8333, 0.5, 0.2333], ["C", 0.0, 0.8333, 0.2333], ["C", 0.0, 0.3333, 0.2333], ["H", 0.1667, 0.6667, 0.2566], ["H", 0.3333, 0.0, 0.2566], ["H", 0.1667, 0.1667, 0.2566], ["H", 0.3333, 0.5, 0.2566], ["H", 0.5, 0.8333, 0.2566], ["H", 0.5, 0.3333, 0.2566], ["H", 0.6667, 0.6667, 0.2566], ["H", 0.8333, 0.0, 0.2566], ["H", 0.6667, 0.1667, 0.2566], ["H", 0.8333, 0.5, 0.2566], ["H", 0.0, 0.8333, 0.2566], ["H", 0.0, 0.3333, 0.2566], ["N", 0.6648, 0.7597, 0.7818], ["N", 0.7451, 0.1696, 0.846], ["Si", 0.1453, 0.8123, 0.7643], ["O", 0.8532, 0.7008, 0.9655], ["O", 0.8088, 0.7945, 0.8746], ["Si", 0.3023, 0.6328, 0.8669], ["O", 0.1526, 0.3037, 0.9658], ["Ta", 0.5264, 0.6345, 0.8108], ["O", 0.3598, 0.806, 0.8733], ["N", 0.9521, 0.0685, 0.8398], ["N", 0.5085, 0.276, 0.7379], ["O", 0.5165, 0.4461, 0.7817], ["N", 0.3103, 0.4696, 0.7988], ["O", 0.6571, 0.3179, 0.632], ["Si", 0.993, 0.8348, 0.6469], ["O", 0.8698, 0.1619, 0.9638], ["O", 0.6422, 0.814, 0.6317], ["O", 0.4091, 0.842, 0.6902], ["N", 0.5909, 0.7636, 0.683], ["O", 0.6105, 0.5537, 0.8349], ["Ta", 0.4653, 0.9027, 0.7739], ["O", 0.9827, 0.7998, 0.9166], ["Ta", 0.8706, 0.6569, 0.8859], ["N", 0.319, 0.933, 0.7595], ["N", 0.6427, 0.8582, 0.8363], ["O", 0.0904, 0.4428, 0.7565], ["Si", 0.0149, 0.1638, 0.9502], ["N", 0.4389, 0.9511, 0.8199], ["Si", 0.6329, 0.0079, 0.8254], ["Si", 0.2526, 0.8137, 0.8246], ["N", 0.0048, 0.0021, 0.9613], ["Ta", 0.4917, 0.6623, 0.9408], ["O", 0.5131, 0.5576, 0.9069], ["O", 0.2212, 0.7687, 0.9198], ["N", 0.825, 0.7016, 0.6342], ["Si", 0.4897, 0.7747, 0.7104], ["O", 0.2137, 0.6437, 0.8374], ["Ta", 0.5874, 0.379, 0.704], ["O", 0.045, 0.2152, 0.9165], ["O", 0.2705, 0.3175, 0.7481], ["O", 0.365, 0.1674, 0.9631], ["Ta", 0.0674, 0.0238, 0.8093], ["Ta", 0.1168, 0.5762, 0.9287], ["O", 0.8016, 0.52, 0.7945], ["O", 0.5127, 0.0139, 0.965], ["O", 0.2734, 0.3175, 0.8804], ["Ta", 0.6421, 0.6426, 0.6584], ["N", 0.113, 0.3584, 0.695], ["Si", 0.1394, 0.3347, 0.8912], ["Si", 0.5089, 0.1792, 0.647], ["O", 0.99, 0.8255, 0.6821], ["N", 0.6749, 0.0289, 0.7877], ["Ta", 0.6508, 0.3657, 0.7673], ["O", 0.0075, 0.9853, 0.6337], ["Si", 0.9231, 0.2155, 0.8402], ["Ta", 0.9352, 0.3115, 0.7271], ["O", 0.6453, 0.8067, 0.9642], ["Ta", 0.7818, 0.3451, 0.8835], ["O", 0.448, 0.2588, 0.8525], ["Ta", 0.9373, 0.6846, 0.8119], ["Ta", 0.4891, 0.8414, 0.6531], ["Si", 0.8073, 0.8885, 0.8464], ["O", 0.5022, 0.5149, 0.9651], ["Ta", 0.517, 0.1581, 0.9423], ["N", 0.2644, 0.1855, 0.8], ["O", 0.0044, 0.311, 0.8697], ["O", 0.5114, 0.5136, 0.6315], ["O", 0.1363, 0.8398, 0.9655], ["O", 0.0086, 0.4976, 0.9641], ["N", 0.3579, 0.1669, 0.6354], ["N", 0.3168, 0.6327, 0.9599], ["O", 0.0104, 0.3419, 0.8146], ["O", 0.7428, 0.5823, 0.6847], ["Si", 0.3391, 0.3471, 0.7809], ["N", 0.9415, 0.5088, 0.904], ["O", 0.0474, 0.7238, 0.7359], ["O", 0.0363, 0.8609, 0.7802], ["O", 0.8333, 0.8377, 0.7311], ["O", 0.68, 0.2247, 0.9135], ["O", 0.148, 0.3407, 0.6341], ["O", 0.3773, 0.715, 0.7882], ["O", 0.5712, 0.883, 0.7378], ["O", 0.4996, 0.8246, 0.9185], ["O", 0.8678, 0.3382, 0.6897], ["O", 0.3398, 0.6857, 0.6329], ["O", 0.5513, 0.2154, 0.6812], ["O", 0.5543, 0.2188, 0.7965], ["Ta", 0.1559, 0.5092, 0.7945], ["Ta", 0.8846, 0.7151, 0.7162], ["N", 0.5148, 0.018, 0.6357], ["O", 0.9563, 0.046, 0.7799], ["O", 0.4155, 0.0299, 0.9097], ["O", 0.7973, 0.3266, 0.7509], ["N", 0.6914, 0.4598, 0.8815], ["Ta", 0.995, 0.3403, 0.6575], ["Si", 0.9951, 0.8405, 0.9503], ["Si", 0.385, 0.8672, 0.9063], ["O", 0.8534, 0.1823, 0.6346], ["O", 0.1261, 0.8182, 0.6328], ["O", 0.741, 0.5292, 0.7345], ["N", 0.4128, 0.5811, 0.8531], ["N", 0.1282, 0.699, 0.7946], ["N", 0.2125, 0.5206, 0.8979], ["Ta", 0.7667, 0.9403, 0.763], ["O", 0.0034, 0.4912, 0.6346], ["N", 0.1945, 0.9394, 0.8296], ["O", 0.8652, 0.1216, 0.7316], ["O", 0.8798, 0.8262, 0.8216], ["Ta", 0.4815, 0.4594, 0.8703], ["Ta", 0.3928, 0.1306, 0.8222], ["Ta", 0.2961, 0.4236, 0.7134], ["N", 0.4556, 0.4424, 0.6909], ["N", 0.9585, 0.6509, 0.8511], ["O", 0.3684, 0.6198, 0.7237], ["O", 0.6597, 0.3187, 0.9647]]}, "definitions": "The barrier for holes is the channel's valence edge less the insulator's, and that for electrons is the insulator's conduction edge less the channel's. By our own rule, the glass's valence edge passes over one filled level for every 20 anions, which in oxides usually puts it 0.2 to 0.7 eV under the highest, and with nitrogen can put it further. Its conduction edge passes over up to as many empty levels that are spread over fewer than ten atoms.", "run_times": ["r²SCAN and HSE06 on the channel's crystal (8 atoms): 8 s on 16 vCPUs (Intel Xeon).", "melt, quench and vibrations of the glass with PET-MAD, 6 runs (105 atoms): 1,956 to 2,543 s each on 4 vCPUs (AMD EPYC).", "r²SCAN relaxation of the glass in the DFT code, 6 runs (105 atoms): 209 to 774 s each on 16 vCPUs (Intel Xeon).", "levels of the glass in the DFT code, once with HSE06 and twice with dielectric-dependent PBE0, 6 runs (105 atoms): 257 to 499 s each on 16 vCPUs (Intel Xeon).", "melt and quench of the insulator on the channel with PET-MAD, 10 runs (283 atoms): 594 to 4,422 s each on 16 vCPUs (AMD EPYC, Intel Xeon).", "r²SCAN relaxation of the stack in the DFT code, 10 runs (379 atoms): 228 to 555 s each on 16 vCPUs (Intel Xeon)."]}